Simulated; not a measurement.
{"series": "AlBrI3* → AlI3* + Br*, on the clean faces of conductors", "what_changes": "the face", "about": "These values are gathered from the members' own records, and the series may have further members that aren't given here. A pair of members is compared in the methods that have both. The methods disagree on it if two put it in opposite orders, each by more than any stated margin, and it's otherwise too close to tell if one is within that margin. Signs are counted likewise. A percentage is null where the mean size is within the margin. Agreement between methods doesn't show that they're right.", "quantities": [{"quantity": "the reaction's energy, in eV", "methods_and_checks": ["Plane-wave PAW DFT. rev-vdW-DF2 made the structures and vibrations, from starts that learned potentials proposed, and r²SCAN+rVV10, optB88-vdW and RPBE are single points on those structures. optB88-vdW is close kin to rev-vdW-DF2, so their agreement shows little, and RPBE has no dispersion, so it binds large fragments too weakly. A star marks what is adsorbed. Each fragment is alone in its cell on a clean face, where a film that grows is crowded and rough. Energies are electronic, with no zero-point energy unless they say so. Against 9 binding energies of H, O and small molecules on Ru, Rh and Ir, derived from measurements, the mean absolute error was 0.33 eV (29% of the mean size) in rev-vdW-DF2, 0.49 (43%) in r²SCAN+rVV10, 0.33 (29%) in optB88-vdW and 0.29 (25%) in RPBE. In rev-vdW-DF2, all of them were too strong. RPBE's error is mostly that of NH₃ and two alkanes, which it binds too weakly or not at all. In rev-vdW-DF2, 7 differences between them of over 0.2 eV (0.61 on average) were 25% off, and 100% had the right sign. So rev-vdW-DF2 missed our pass mark (0.2 eV and 25%, with differences under 50% off and 85% right in sign). Trends between faces are barely tested. No measured case had a halogen, a precursor or a large ligand, or was on Mo or a compound. In all 26 whole reactions that were checked against tabulated enthalpies (of metal halides, carbonyls and RuO₄), all four methods put the way from the gaseous precursor to the film too far uphill, by a mean 1.6 to 1.9 eV a molecule (47% to 57% of the mean size). Their spread doesn't show this error, and how it's shared among the steps is unknown."], "members": [{"member": "Al₃Sc(111)", "rev-vdW-DF2": -0.89, "r²SCAN+rVV10": -0.88, "optB88-vdW": -0.81, "RPBE": -0.68}, {"member": "Al₃Ta(110)", "note": "AlBrI3* is 0.43 eV higher in rev-vdW-DF2 in the lowest pose found with no bond past the usual limit.", "rev-vdW-DF2": -0.62, "r²SCAN+rVV10": -0.72, "optB88-vdW": -0.62, "RPBE": -0.85}, {"member": "Al₃Ti(110)", "rev-vdW-DF2": -0.94, "r²SCAN+rVV10": -0.96, "optB88-vdW": -0.78, "RPBE": -0.74}, {"member": "D0₂₃-ZrAl₃(110)", "rev-vdW-DF2": -1.21, "r²SCAN+rVV10": -1.2, "optB88-vdW": -1.07, "RPBE": -1.03}], "agreement": {"margin": 0.05, "all methods but RPBE": {"on_each_member's_sign": {"agree": 4, "disagree": 0}, "on_each_pair's_order": {"agree": 5, "disagree": 0, "too_close_to_tell": 1}}, "all methods": {"on_each_member's_sign": {"agree": 4, "disagree": 0}, "on_each_pair's_order": {"agree": 3, "disagree": 2, "too_close_to_tell": 1}}, "r²SCAN+rVV10 against rev-vdW-DF2": {"on_each_member's_sign": {"agree": 4, "disagree": 0}, "on_each_pair's_order": {"agree": 5, "disagree": 0, "too_close_to_tell": 1}, "mean_difference": -0.025, "mean_absolute_difference_as_percent_of_the_mean_size": 3.8, "mean_absolute_difference_in_changes_between_members_as_percent_of_their_mean_size": 19.8}, "optB88-vdW against rev-vdW-DF2": {"on_each_member's_sign": {"agree": 4, "disagree": 0}, "on_each_pair's_order": {"agree": 5, "disagree": 0, "too_close_to_tell": 1}, "mean_difference": 0.095, "mean_absolute_difference_as_percent_of_the_mean_size": 10.4, "mean_absolute_difference_in_changes_between_members_as_percent_of_their_mean_size": 29.7}, "RPBE against rev-vdW-DF2": {"on_each_member's_sign": {"agree": 4, "disagree": 0}, "on_each_pair's_order": {"agree": 3, "disagree": 2, "too_close_to_tell": 1}, "mean_difference": 0.09, "mean_absolute_difference_as_percent_of_the_mean_size": 22.4, "mean_absolute_difference_in_changes_between_members_as_percent_of_their_mean_size": 73.6}}}, {"quantity": "the barrier, as the rise from the reactants to the highest of them, the top and the products, in eV", "methods_and_checks": ["Plane-wave PAW DFT. rev-vdW-DF2 made the structures and vibrations, from starts that learned potentials proposed, and r²SCAN+rVV10, optB88-vdW and RPBE are single points on those structures. optB88-vdW is close kin to rev-vdW-DF2, so their agreement shows little, and RPBE has no dispersion, so it binds large fragments too weakly. A star marks what is adsorbed. Each fragment is alone in its cell on a clean face, where a film that grows is crowded and rough. Energies are electronic, with no zero-point energy unless they say so. Against 15 barriers of small molecules on Ru, Rh, Ir and NiAl, derived from measurements (three are those of functionals that match molecular beams, one of them RPBE), the mean absolute error was 0.41 eV (46% of the mean size) in rev-vdW-DF2, 0.50 (55%) in r²SCAN+rVV10, 0.35 (39%) in optB88-vdW and 0.16 (18%) in RPBE. On average rev-vdW-DF2 put the 7 from the gas 0.56 eV (77%) too low, the 5 splittings on the surface 0.29 eV (31%) too low and the 3 recombinations 0.28 eV (22%) too high. In rev-vdW-DF2, 29 differences between them of over 0.2 eV (0.87 on average) were 58% off, and 86% had the right sign. So rev-vdW-DF2 missed our pass mark (0.2 eV and 25%, with differences under 50% off and 85% right in sign). RPBE met it. Trends between faces are barely tested. No measured case had a halogen, a precursor or a large ligand, or was on Mo or a silicide. In all 26 whole reactions that were checked against tabulated enthalpies (of metal halides, carbonyls and RuO₄), all four methods put the way from the gaseous precursor to the film too far uphill, by a mean 1.6 to 1.9 eV a molecule (47% to 57% of the mean size). Their spread doesn't show this error, and how it's shared among the steps is unknown."], "members": [{"member": "Al₃Sc(111)", "r²SCAN+rVV10": 0.97, "optB88-vdW": 0.89, "RPBE": 0.83}, {"member": "Al₃Ta(110)", "note": "The Al–Br distance is already 3.18 Å in the minimum before this saddle, as such a bond is stretched in the reactant too. AlBrI3* is 0.43 eV higher in rev-vdW-DF2 in the lowest pose found with no bond past the usual limit.", "rev-vdW-DF2": 0.06, "r²SCAN+rVV10": 0.06, "optB88-vdW": 0.04, "RPBE": 0.03}, {"member": "Al₃Ti(110)", "rev-vdW-DF2": 0.91, "r²SCAN+rVV10": 0.95, "optB88-vdW": 0.91, "RPBE": 0.84}, {"member": "D0₂₃-ZrAl₃(110)", "note": "On the lowest proposed path DFT couldn't converge this step's saddle, so the barrier is only an estimate, which may be too high or too low. Further bonds part past its top.", "rev-vdW-DF2": 0.56, "r²SCAN+rVV10": 0.64, "optB88-vdW": 0.61, "RPBE": 0.66}, {"member": "γ-TiAl(110)", "rev-vdW-DF2": 0.51, "r²SCAN+rVV10": 0.67, "optB88-vdW": 0.46, "RPBE": 0.42}]}]}